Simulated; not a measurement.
{"formula": "SrRuOsP2", "space_group": "I-4m2", "property": "electric field gradients and quadrupole couplings", "method": {"name": "r²SCAN", "program": "dft", "known_error": "These runs use's own PAW data, which differ from the ground state's."}, "notes": ["The gradients are for atoms at rest. Vzz is the tensor's principal value of largest size. A coupling is the size of eQVzz/h, for the isotope's tabulated quadrupole moment Q (Stone, IAEA, INDC(NDS)-0833, 2021).", "Spin–orbit coupling is left out, which can move the gradients at and beside Os. In our tests it moved some heavy elements' by next to nothing, and Bi's in Bi₂Se₃ by over half.", "We haven't compared a gradient at Os with measurement, so the known error doesn't cover it."], "caution": "Some of these results are doubtful; see the notes after them.", "values": {"sites": {"Sr": {"Vzz_1e21_V_per_m2": -4.77, "asymmetry": 0.0, "isotope": "87Sr", "quadrupole_coupling_size_MHz": 35.2, "highest_NQR_line_MHz": 5.86}, "Ru": {"Vzz_1e21_V_per_m2": 6.25, "asymmetry": 0.0, "isotope": "101Ru", "quadrupole_coupling_size_MHz": 69.5, "highest_NQR_line_MHz": 20.9}, "Os": {"Vzz_1e21_V_per_m2": 22.2, "asymmetry": 0.0, "Vzz_axis": "along c", "isotope": "189Os", "quadrupole_coupling_size_MHz": 463, "highest_NQR_line_MHz": 231}, "P": {"Vzz_1e21_V_per_m2": -0.82, "asymmetry": 0.19}}}, "structure": {"cell": {"a": 4.045, "c": 11.337}, "sites": [["Sr", "2a", 0, 0, 0], ["Ru", "2c", 0, 0.5, 0.25], ["Os", "2d", 0, 0.5, 0.75], ["P", "4e", 0, 0, 0.35]], "relaxed_in": "r²SCAN", "starting_structure": "a calculated one from the Alexandria database"}, "ground_state": {"method": "r²SCAN", "program": "dft", "energy_above_hull_meV_per_atom": 0, "magnetic_order": "none"}, "notes_on_the_results": {"notes": ["By Löwdin's projections in the DFT code, Os's d orbitals hold 7.26 electrons, and dxy + dx²−y² − (dxz + dyz)/2 − dz² is −0.25, with z along the axis of Vzz. These counts move charge from anions to cations, so they compare only between sites with like neighbours, and to about 0.03 electron. A positive imbalance makes Vzz more positive, but uneven p orbitals, which aren't counted, often outweigh it.", "At Sr, Ru and P, a coarser mesh of k-points may change the gradient by up to a quarter, or by 0.04 × 10²¹ V/m² where it is small."]}, "run_times": {"this_property": ["r²SCAN single point with electric field gradients (5 atoms, 4,000 k-points): 24 s on 4 vCPUs (Intel Xeon).", "r²SCAN single point with electric field gradients on a coarser k-mesh as a check (5 atoms, 2,048 k-points): 13 s on 4 vCPUs (Intel Xeon).", "r²SCAN single point (5 atoms, 864 k-points): 19 s on 4 vCPUs (Intel Xeon).", "Together these used 3.7 vCPU-minutes."]}}